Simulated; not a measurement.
{"material": "amorphous SiO₂/largely crystalline HfO₂ with an oxide layer of 75% Yb and 25% Be", "family": "dipole layers between amorphous silica and largely crystalline hafnia", "design": {"dopant": "Be", "codopant": "Yb", "share": 75}, "added_cations_1e14_per_cm2": {"Be": 1.81, "Yb": 5.44}, "method": "Learned potentials made this structure. NEP89 quenched the two films, and PET-MAD relaxed them, and then, with every mass set to 25 u, melted the middle of the stack at 5000 K, held it at 3200 K for 4.5 ps, cooled it to 1400 K in 9 ps and then to 100 K, and relaxed it. r²SCAN in VASP at 420 eV (PAW, Γ point, dipole correction) then relaxed it for up to 12 steps, towards 0.12 eV/Å. Atoms tagged 0 stayed where the potentials put them, and those tagged 2 moved as one body. A threshold shift is the vacuum step of a blank, which is the same stack with a layer of HfO₂, less this stack's. The learned potential is poor for open 4f shells, so it melted Lu in place of Yb, and only the DFT relaxation tells the two apart. There Yb is trivalent, with its 4f electrons held in the core, so their levels are left out of the gap. Our DFT code has no PAW file of Eu, Gd or Yb with 4f in the core, so VASP calculated these cells. The undoped ones are our DFT code's.", "check_against_measurements": "This method missed its check: for six elements, differences between mean shifts were 0.32 V off, where 0.25 was allowed and predicting no change gives 0.44. That supports a large change's direction, and not its size. The other quantities are unchecked. No measured shift was compared for Be. No measured shift was compared for Yb.", "limits": "There is no silicon channel, gate metal or fixed charge, and the layer was put at the interface by hand. The potentials have no explicit long-range electrostatics. PET-MAD's energies favour large dipoles more than r²SCAN's do, so it probably exaggerates differences between layers. The slab's free faces can set its gap. The melt's height is fixed by an assumed volume for each oxide, which the added thickness mostly repeats.", "note": "This is one small glass. Its step scatters from glass to glass by 0.6 to 1.2 V, depending on the layer, so only the mean of many is a prediction. A state's shares are of its weight inside VASP's PAW spheres, and another division would give other shares.", "zero_of_the_shifts": "The blank only adds HfO₂ to HfO₂, which should shift nothing, yet its vacuum step lies 0.26 ± 0.05 V from that of the stack with no layer, for an unknown cause. So the zero of these shifts is unsure by about that much, and those from the blank were mostly more negative than the measured ones.", "threshold_shift_of_all_cells_V": {"mean": -0.31, "standard_error": 0.082, "cells": 125, "mean_from_the_stack_with_no_layer": -0.051}, "r2SCAN": {"vacuum_step_hafnia_less_silica_eV": -1.616, "slab_gap_eV": 4.047, "highest_filled_state_shares": {"O": 0.92, "Si": 0.0, "Hf": 0.06, "Yb": 0.01, "Be": 0.02}, "lowest_empty_state_shares": {"O": 0.14, "Si": 0.0, "Hf": 0.85, "Yb": 0.01, "Be": 0.0}, "threshold_shift_V": -0.161, "largest_force_left_eV_per_angstrom": 0.197, "dopants": {"Be": {"effective_coordination_number": 3.71, "oxygen_bond_angstrom": 1.646, "share_of_its_oxygens_on_Si": 0.43, "share_of_its_oxygens_on_Hf": 0.71}, "Yb": {"effective_coordination_number": 4.61, "oxygen_bond_angstrom": 2.173, "share_of_its_oxygens_on_Si": 0.6, "share_of_its_oxygens_on_Hf": 0.6}}, "Si_O_Si_bridges": 39, "oxygens_on_one_Si": 18, "O_O_bonds": 0}, "structure_from_the_learned_potentials": {"cell_angstrom": [10.5, 10.5, 29.0], "elements": "O O Si O Si Si Si O O O O Si O O O O O O O Si O Si O Si O Si Si O O Si O Si O O O O O Si O O Si O Si Si O O Si O O O O Si Si O O O Si O Si O O O O O O O O Si O Si Si O O O O O Hf O O Hf Hf Hf O O Hf O O O O O Hf O O Hf Hf Hf Hf O O O O O Hf O Hf O O O Hf O O O O O O O Hf Hf Hf Hf Hf O Hf Hf O O O O O O Hf O O Hf O O O Hf O O Hf O O O O O Yb O O Yb O Yb Be O O Be Yb O O Yb O Yb O", "tags": "1010111001001001011010101001001001000011101110100000010011100111011000101121211111112112222112121211112112212112222211111121211111112111122111111111111111111111111", "positions_angstrom": [[3.647, 1.526, 10.017], [4.858, 1.587, 7.6], [6.614, 5.88, 9.985], [4.294, 5.002, 6.678], [9.401, 2.404, 13.427], [2.728, 0.733, 11.174], [0.934, 8.972, 16.074], [9.667, 4.363, 6.082], [8.791, 8.791, 8.226], [6.182, 0.01, 13.398], [9.619, 6.216, 7.746], [8.195, 3.984, 6.703], [5.357, 5.366, 10.862], [8.882, 0.385, 5.131], [7.023, 5.058, 6.347], [10.406, 3.868, 9.977], [2.601, 3.229, 5.866], [1.678, 1.888, 11.572], [8.03, 2.571, 10.482], [2.325, 1.642, 5.967], [2.697, 7.913, 19.48], [7.65, 1.052, 5.977], [9.008, 6.486, 12.376], [9.894, 7.629, 8.482], [5.774, 3.7, 13.018], [5.708, 5.776, 6.935], [1.197, 8.036, 6.206], [0.948, 5.36, 12.039], [0.794, 8.129, 7.804], [0.125, 5.529, 6.652], [7.17, 7.342, 10.408], [8.999, 10.402, 8.231], [2.305, 1.253, 7.57], [3.368, 4.685, 12.357], [0.942, 1.291, 5.224], [7.701, 0.554, 7.529], [5.988, 5.991, 8.522], [3.509, 1.893, 8.477], [6.949, 0.27, 10.95], [8.066, 8.836, 12.152], [4.998, 4.941, 12.4], [0.524, 9.231, 5.354], [6.627, 9.633, 12.058], [4.562, 0.058, 13.759], [0.116, 5.566, 14.297], [8.339, 3.732, 8.3], [10.01, 5.308, 12.81], [3.242, 3.494, 8.486], [4.696, 9.592, 7.043], [5.389, 7.23, 6.273], [7.774, 2.646, 5.924], [4.857, 0.524, 6.342], [4.173, 8.086, 6.951], [7.961, 5.069, 10.322], [3.883, 7.493, 8.444], [3.593, 0.827, 5.358], [8.825, 3.801, 9.816], [3.668, 0.406, 12.462], [8.56, 7.551, 11.239], [1.544, 5.079, 7.312], [6.196, 0.616, 5.443], [2.366, 9.828, 10.5], [5.358, 6.327, 13.26], [3.106, 7.371, 12.397], [0.556, 6.672, 5.585], [9.269, 0.383, 9.75], [0.618, 10.49, 15.637], [10.387, 0.167, 5.711], [2.803, 8.039, 6.09], [2.924, 4.26, 7.082], [8.363, 1.082, 10.907], [10.269, 0.291, 7.321], [9.147, 2.636, 18.377], [8.575, 1.184, 21.049], [6.123, 4.469, 22.045], [3.696, 6.468, 15.123], [1.848, 6.215, 23.022], [5.048, 6.249, 20.624], [0.883, 1.159, 19.378], [1.759, 5.999, 19.256], [6.662, 6.16, 17.37], [3.619, 4.972, 16.616], [2.565, 4.284, 14.952], [8.58, 7.901, 21.058], [9.533, 0.966, 22.8], [8.763, 0.218, 17.379], [2.684, 2.719, 21.145], [6.121, 0.968, 22.052], [8.319, 2.716, 23.147], [3.177, 7.967, 22.984], [7.011, 6.221, 21.427], [3.69, 2.964, 17.14], [0.656, 4.173, 19.358], [1.848, 9.712, 23.026], [4.071, 7.965, 21.121], [7.011, 2.718, 21.428], [2.046, 2.724, 18.763], [8.317, 6.211, 23.142], [6.069, 7.273, 15.679], [10.297, 6.434, 18.949], [0.03, 9.392, 19.239], [10.171, 8.244, 16.89], [9.535, 4.467, 22.787], [4.266, 9.028, 14.307], [5.438, 2.588, 18.266], [3.173, 0.964, 22.973], [0.096, 2.709, 22.084], [1.319, 7.762, 15.03], [7.011, 9.718, 21.43], [8.502, 4.283, 20.951], [2.582, 6.086, 21.18], [8.316, 9.712, 23.153], [0.095, 6.214, 22.086], [0.095, 9.712, 22.095], [6.12, 7.968, 22.054], [0.808, 4.462, 23.86], [4.097, 4.486, 21.16], [4.114, 0.979, 21.131], [6.806, 10.304, 17.807], [9.12, 4.575, 18.946], [2.236, 6.012, 13.669], [6.572, 1.241, 19.259], [9.533, 7.967, 22.796], [8.975, 8.013, 18.907], [3.175, 4.468, 22.972], [7.401, 8.132, 17.682], [4.59, 6.555, 17.609], [2.608, 9.85, 21.122], [3.408, 1.056, 19.121], [8.291, 2.312, 14.645], [4.274, 8.18, 16.277], [5.064, 9.669, 20.576], [0.808, 0.967, 23.869], [9.416, 0.782, 19.236], [6.308, 1.599, 16.757], [5.042, 9.61, 17.311], [3.258, 4.485, 19.167], [1.847, 2.714, 23.02], [0.807, 7.961, 23.867], [7.888, 9.715, 19.58], [2.001, 9.824, 19.076], [7.669, 6.241, 19.403], [5.614, 4.738, 15.741], [5.11, 2.795, 20.48], [0.29, 2.276, 14.253], [9.803, 7.55, 10.136], [6.143, 2.714, 14.819], [9.118, 1.212, 12.346], [4.293, 1.316, 14.749], [2.267, 2.219, 15.18], [1.852, 5.803, 17.252], [9.789, 1.658, 16.198], [4.534, 7.807, 12.985], [8.656, 5.384, 17.07], [1.143, 2.484, 16.973], [5.409, 6.128, 14.826], [10.498, 6.269, 16.278], [9.303, 3.862, 12.7], [2.284, 9.114, 17.095], [3.564, 8.19, 10.426], [5.297, 8.699, 11.776], [1.812, 3.797, 10.831], [6.431, 4.243, 18.332]]}, "structure_after_r2SCAN": {"cell_angstrom": [10.5, 10.5, 29.0], "elements": "O O Si O Si Si Si O O O O Si O O O O O O O Si O Si O Si O Si Si O O Si O Si O O O O O Si O O Si O Si Si O O Si O O O O Si Si O O O Si O Si O O O O O O O O Si O Si Si O O O O O Hf O O Hf Hf Hf O O Hf O O O O O Hf O O Hf Hf Hf Hf O O O O O Hf O Hf O O O Hf O O O O O O O Hf Hf Hf Hf Hf O Hf Hf O O O O O O Hf O O Hf O O O Hf O O Hf O O O O O Yb O O Yb O Yb Be O O Be Yb O O Yb O Yb O", "tags": "1010111001001001011010101001001001000011101110100000010011100111011000101121211111112112222112121211112112212112222211111121211111112111122111111111111111111111111", "positions_angstrom": [[3.486, 1.58, 10.046], [4.858, 1.587, 7.6], [6.669, 5.772, 9.96], [4.294, 5.002, 6.678], [9.264, 2.294, 13.39], [2.724, 0.586, 11.186], [0.928, 8.732, 15.924], [9.667, 4.363, 6.082], [8.791, 8.791, 8.226], [6.186, -0.193, 13.394], [9.619, 6.216, 7.746], [8.195, 3.984, 6.703], [5.44, 5.127, 10.786], [8.882, 0.385, 5.131], [7.023, 5.058, 6.347], [10.364, 3.512, 10.032], [2.601, 3.229, 5.866], [1.758, 1.692, 11.846], [7.843, 2.467, 10.414], [2.325, 1.642, 5.967], [2.668, 7.584, 19.319], [7.65, 1.052, 5.977], [9.079, 6.399, 12.368], [9.894, 7.629, 8.482], [5.697, 3.402, 12.921], [5.708, 5.776, 6.935], [1.197, 8.036, 6.206], [0.928, 5.141, 11.954], [0.794, 8.129, 7.804], [0.125, 5.529, 6.652], [7.222, 7.228, 10.413], [8.999, 10.402, 8.231], [2.305, 1.253, 7.57], [3.36, 4.496, 12.218], [0.942, 1.291, 5.224], [7.701, 0.554, 7.529], [5.988, 5.991, 8.522], [3.509, 1.893, 8.477], [6.875, 0.093, 10.911], [8.116, 8.735, 12.148], [4.997, 4.687, 12.29], [0.524, 9.231, 5.354], [6.643, 9.448, 12.042], [4.554, -0.227, 13.691], [0.155, 5.336, 14.222], [8.339, 3.732, 8.3], [10.003, 5.144, 12.75], [3.242, 3.494, 8.486], [4.696, 9.592, 7.043], [5.389, 7.23, 6.273], [7.774, 2.646, 5.924], [4.857, 0.524, 6.342], [4.173, 8.086, 6.951], [8.042, 4.989, 10.329], [3.883, 7.493, 8.444], [3.593, 0.827, 5.358], [8.788, 3.644, 9.825], [3.78, 0.059, 12.298], [8.614, 7.457, 11.236], [1.544, 5.079, 7.312], [6.196, 0.616, 5.443], [2.33, 9.763, 10.384], [5.358, 6.052, 13.175], [3.118, 7.172, 12.338], [0.556, 6.672, 5.585], [9.233, 0.364, 9.753], [0.63, 10.26, 15.489], [10.387, 0.167, 5.711], [2.803, 8.039, 6.09], [2.924, 4.26, 7.082], [8.234, 0.993, 10.866], [10.269, 0.291, 7.321], [9.136, 2.317, 18.208], [8.542, 0.833, 20.885], [6.087, 4.123, 21.861], [3.686, 6.186, 15.018], [1.812, 5.87, 22.837], [5.018, 5.904, 20.462], [0.843, 0.846, 19.164], [1.734, 5.673, 19.101], [6.647, 5.847, 17.225], [3.6, 4.653, 16.475], [2.566, 4.006, 14.803], [8.545, 7.565, 20.885], [9.497, 0.621, 22.615], [8.755, -0.105, 17.234], [2.651, 2.377, 20.981], [6.085, 0.623, 21.868], [8.283, 2.371, 22.962], [3.142, 7.621, 22.799], [6.975, 5.876, 21.242], [3.714, 2.67, 17.023], [0.629, 3.852, 19.183], [1.812, 9.367, 22.841], [4.041, 7.621, 20.949], [6.976, 2.372, 21.243], [2.02, 2.396, 18.588], [8.281, 5.865, 22.958], [6.042, 6.982, 15.579], [10.278, 6.115, 18.765], [-0.01, 9.077, 19.126], [10.18, 7.992, 16.752], [9.499, 4.122, 22.602], [4.272, 8.756, 14.255], [5.447, 2.257, 18.122], [3.138, 0.619, 22.788], [0.06, 2.363, 21.899], [1.345, 7.52, 14.89], [6.975, 9.373, 21.246], [8.467, 3.941, 20.77], [2.562, 5.755, 21.018], [8.281, 9.367, 22.968], [0.06, 5.869, 21.902], [0.059, 9.367, 21.91], [6.085, 7.623, 21.869], [0.772, 4.116, 23.675], [4.062, 4.146, 20.987], [4.078, 0.636, 20.964], [6.802, 9.977, 17.656], [9.104, 4.252, 18.781], [2.237, 5.806, 13.584], [6.623, 0.945, 19.112], [9.497, 7.621, 22.611], [8.971, 7.699, 18.753], [3.14, 4.123, 22.787], [7.411, 7.807, 17.529], [4.588, 6.221, 17.494], [2.575, 9.511, 20.957], [3.36, 0.713, 18.976], [8.182, 2.157, 14.617], [4.244, 7.863, 16.202], [5.033, 9.331, 20.413], [0.772, 0.621, 23.684], [9.379, 0.455, 19.083], [6.267, 1.24, 16.613], [5.034, 9.27, 17.23], [3.206, 4.165, 19.027], [1.811, 2.368, 22.835], [0.771, 7.616, 23.682], [7.852, 9.376, 19.415], [1.951, 9.507, 18.939], [7.639, 5.914, 19.243], [5.587, 4.454, 15.624], [5.07, 2.45, 20.298], [0.152, 2.131, 14.196], [9.845, 7.517, 10.13], [6.042, 2.434, 14.732], [8.973, 1.125, 12.304], [4.188, 1.048, 14.619], [2.155, 1.945, 14.948], [1.863, 5.539, 17.11], [9.731, 1.411, 16.111], [4.568, 7.538, 12.93], [8.65, 5.081, 16.921], [1.136, 2.231, 16.806], [5.384, 5.85, 14.728], [10.492, 6.014, 16.194], [9.176, 3.758, 12.678], [2.263, 8.851, 16.97], [3.566, 8.116, 10.439], [5.357, 8.458, 11.779], [1.812, 3.523, 10.846], [6.456, 3.889, 18.168]]}, "run_times": ["melt and quench of 2 cells with the learned potential PET-MAD, 64 runs (163 atoms): 3,358 to 9,322 s each on 4 vCPUs (AMD EPYC).", "r²SCAN relaxation in VASP, 128 runs (163 atoms): 1,114 to 22,033 s each on 16 vCPUs (AMD EPYC, Intel Xeon).", "HSE06 single point in VASP, 4 runs (163 atoms): 1,211 to 2,397 s each on 16 vCPUs (AMD EPYC, Intel Xeon)."]}